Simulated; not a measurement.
{"material": "amorphous Zn₅₈In₂₄Ge₁₂Sn₆ oxide", "family": "amorphous oxide semiconductors", "design": {"base": "Zn", "second": "In", "second_percent": 24, "third": "Sn", "third_percent": 6, "fourth": "Ge", "fourth_percent": 12}, "nominal_atomic_percent": {"Ge": 5.22, "In": 10.43, "O": 56.52, "Sn": 2.61, "Zn": 25.22}, "method": "One cell of this glass, which learned potentials quenched from the melt and DFT then relaxed. One cell's values scatter about the glass's. Springs kept the hot anions from pairing. So fast a quench leaves more disorder than a real glass has, and the composition may really crystallise or unmix. VASP then calculated the cells in r²SCAN+rVV10 at one k-point, without spin. A cell counts as relaxed if no force is over 0.15 eV/Å. A learned potential proposes how the ions follow a strain or a field, and directions in which it slides are pinned. That can leave one cell's modulus a fifth too high. The moduli are Voigt's averages, an upper bound. Neighbours are counted within 1.32 times the cation's usual distance to its three nearest anions, and their means are over the cations. The mean bond length averages each kind of bond's median. The formation energy is from the elements' crystals and molecules, whose runs had their own cutoff and k-meshes, with no correction. The electrons' responses are plain r²SCAN's. ε∞ is from our DFT code, by perturbation theory on a 3×3×3 mesh, with the cells as VASP had relaxed them. The ions' part of κ is VASP's, with Born charges from a finite field at one k-point. The spectrum is VASP's, of independent electrons on a 3×3×3 mesh, with the empty bands raised by HSE06's shift. Tauc's line is fitted where α is 30,000 to 200,000 per cm, and no gap is given where it ends well below the cells' lowest transitions. The index is at 633 nm, from our DFT code's ε∞, with that spectrum's dispersion.", "check_against_measurements": {"summary": "Against measurements on dense films and bulk glasses of oxides and oxynitrides, this method's mean error, and its root-mean-square error in a change, were: density 1% low and 5% (45 cases); Young's modulus 18% low and 21% (29 cases); index 1% high and 3% (34 cases); dielectric constant κ 3% low and 37% (76 cases); Tauc gap 13% low and 23% (31 cases, and 1 with no value). Over amorphous materials of all sorts, they were 1% high and 2% for 50 bond lengths, and 1% high and 13% for 53 coordination numbers. No formation energy or thermal conductivity was compared. Those cases had ε∞ from VASP's finite field at one k-point, so the index and κ with our DFT code's ε∞ haven't been compared with measurements.", "properties": {"density": {"bar": "met", "least_change_taken_as_resolved": "12%"}, "Young's modulus": {"bar": "missed, with an error in a change of 21% (23% among films), against a bar of 11% and 64% for predicting no change", "least_change_taken_as_resolved": "26%"}, "refractive index": {"bar": "missed, with an error in a change of 4.1% among films, against a bar of 3.5% and 19% for predicting no change", "least_change_taken_as_resolved": "7%"}, "dielectric constant κ": {"bar": "missed, with an error in a change of 37% (45% among films), against a bar of 15% and 90% for predicting no change", "least_change_taken_as_resolved": "57%"}, "mean bond length": {"bar": "missed, with an error in a change of 2.7% among films, against a bar of 2% and 22% for predicting no change", "least_change_taken_as_resolved": "4%"}, "mean coordination number": {"bar": "missed, with an error in a change of 13% (15% among films), against a bar of 10% and 69% for predicting no change", "least_change_taken_as_resolved": "17%"}}}, "atoms_in_the_cell": {"Ge": 5, "In": 10, "O": 56, "Sn": 3, "Zn": 25}, "density_g_per_cm3": 5.827, "youngs_modulus_gpa": 93.794, "mean_coordination": 4.628, "mean_bond_length_angstrom": 2.011, "formation_energy_ev_per_atom": -1.662, "static_dielectric_constant": 14.021, "refractive_index": 2.105, "bulk_modulus_gpa": 88.149, "shear_modulus_gpa": 35.456, "electronic_dielectric_constant": 4.166, "hse06_gap_between_levels_at_gamma_ev": 1.97, "failures": [], "structure_from_the_learned_potential": {"cubic_cell_side_angstrom": 10.788, "positions_angstrom": {"Ge": [[0.27, 8.551, 1.33], [6.54, 7.051, 10.24], [1.286, 7.808, 9.12], [6.013, 3.165, 3.729], [3.6, 7.588, 2.928]], "In": [[9.735, 6.747, 7.02], [6.758, 0.41, 7.217], [4.299, 2.348, 0.633], [4.839, 10.735, 2.876], [2.705, 8.068, 6.065], [9.072, 9.264, 9.517], [6.202, 8.462, 5.029], [9.356, 6.045, 1.113], [8.854, 1.806, 9.087], [2.995, 5.036, 7.593]], "O": [[7.95, 6.862, 2.523], [8.582, 1.388, 2.955], [4.691, 8.587, 6.46], [2.456, 2.254, 5.106], [9.05, 8.624, 7.571], [9.106, 4.469, 2.61], [2.263, 8.126, 3.976], [10.016, 0.191, 10.402], [5.797, 0.704, 1.004], [0.296, 1.904, 1.908], [4.889, 1.318, 7.375], [1.765, 8.106, 0.021], [7.603, 5.734, 10.66], [7.25, 3.994, 4.719], [4.517, 9.677, 9.521], [6.445, 7.244, 8.5], [0.139, 4.885, 0.396], [1.286, 9.874, 2.016], [8.535, 5.069, 7.406], [0.474, 0.063, 5.216], [6.611, 9.614, 3.277], [1.204, 3.847, 7.103], [0.36, 6.413, 8.58], [9.556, 9.36, 2.067], [2.995, 6.385, 1.876], [5.411, 3.274, 9.905], [2.101, 0.892, 7.635], [0.056, 2.623, 9.519], [5.878, 1.489, 4.285], [0.223, 7.059, 2.313], [10.113, 2.849, 5.325], [1.156, 4.197, 3.494], [7.344, 6.768, 5.462], [7.463, 10.083, 5.737], [10.022, 7.859, 10.76], [2.666, 4.826, 9.528], [7.224, 8.595, 0.06], [7.491, 2.394, 7.538], [7.528, 0.013, 9.112], [4.155, 8.937, 1.942], [2.821, 7.539, 8.213], [10.205, 0.889, 7.608], [2.678, 5.921, 5.753], [4.493, 3.911, 4.066], [3.657, 10.356, 4.591], [5.083, 4.79, 7.016], [4.863, 6.883, 10.691], [3.059, 3.829, 1.322], [3.425, 1.396, 2.337], [4.88, 7.059, 4.012], [10.051, 5.917, 5.042], [0.673, 9.402, 8.645], [2.536, 0.923, 10.329], [0.568, 8.061, 6.024], [6.185, 3.269, 1.967], [8.363, 2.716, 0.11]], "Sn": [[8.281, 5.635, 4.041], [0.828, 0.694, 9.197], [0.853, 1.829, 6.23]], "Zn": [[9.916, 0.392, 1.904], [1.795, 10.19, 3.996], [10.228, 3.021, 3.377], [4.74, 8.157, 8.3], [10.301, 3.071, 0.606], [8.619, 3.48, 6.327], [7.755, 8.694, 2.05], [3.686, 0.452, 8.687], [6.785, 5.828, 7.168], [3.938, 1.176, 5.615], [0.956, 4.668, 5.33], [1.441, 5.185, 1.864], [4.488, 5.471, 5.103], [1.848, 0.851, 1.376], [0.752, 4.479, 9.264], [7.665, 0.344, 4.181], [0.414, 7.321, 4.207], [7.4, 1.716, 1.507], [10.421, 9.755, 6.636], [3.676, 5.348, 0.284], [6.15, 10.253, 10.404], [5.627, 3.148, 7.988], [6.876, 3.992, 0.129], [3.654, 8.546, 0.139], [2.801, 3.113, 3.312]]}}, "structure_relaxed_by_dft": {"cubic_cell_side_angstrom": 10.781, "positions_angstrom": {"Ge": [[0.275, 8.54, 1.323], [6.539, 7.046, 10.234], [1.28, 7.804, 9.12], [5.996, 3.168, 3.732], [3.602, 7.592, 2.923]], "In": [[9.727, 6.747, 7.01], [6.764, 0.417, 7.203], [4.284, 2.341, 0.618], [4.844, 10.739, 2.883], [2.692, 8.076, 6.061], [9.048, 9.254, 9.522], [6.208, 8.46, 5.03], [9.357, 6.04, 1.116], [8.842, 1.806, 9.091], [2.982, 5.062, 7.588]], "O": [[7.934, 6.857, 2.518], [8.604, 1.388, 2.947], [4.69, 8.568, 6.449], [2.438, 2.229, 5.092], [9.036, 8.615, 7.578], [9.093, 4.458, 2.603], [2.261, 8.122, 3.973], [10.016, 0.174, 10.416], [5.797, 0.709, 1.012], [0.311, 1.904, 1.904], [4.893, 1.312, 7.362], [1.764, 8.115, 0.028], [7.606, 5.729, 10.659], [7.236, 3.999, 4.723], [4.517, 9.675, 9.511], [6.451, 7.24, 8.492], [0.141, 4.887, 0.389], [1.284, 9.869, 2.023], [8.537, 5.069, 7.421], [0.461, 0.066, 5.215], [6.611, 9.616, 3.285], [1.204, 3.84, 7.1], [0.371, 6.4, 8.559], [9.55, 9.342, 2.071], [2.995, 6.388, 1.868], [5.414, 3.255, 9.896], [2.095, 0.904, 7.629], [0.058, 2.61, 9.513], [5.886, 1.482, 4.281], [0.222, 7.044, 2.31], [10.089, 2.84, 5.322], [1.143, 4.193, 3.491], [7.349, 6.766, 5.461], [7.483, 10.072, 5.739], [10.022, 7.843, 10.739], [2.673, 4.809, 9.52], [7.223, 8.595, 0.061], [7.487, 2.395, 7.535], [7.525, 0.02, 9.104], [4.163, 8.949, 1.941], [2.82, 7.536, 8.207], [10.185, 0.881, 7.611], [2.666, 5.932, 5.745], [4.468, 3.899, 4.077], [3.659, 10.338, 4.595], [5.071, 4.799, 7.013], [4.862, 6.885, 10.692], [3.054, 3.824, 1.318], [3.431, 1.392, 2.336], [4.895, 7.058, 4.0], [10.039, 5.909, 5.037], [0.685, 9.405, 8.636], [2.548, 0.922, 10.321], [0.553, 8.061, 6.02], [6.172, 3.271, 1.967], [8.362, 2.716, 0.116]], "Sn": [[8.276, 5.629, 4.033], [0.827, 0.687, 9.194], [0.838, 1.833, 6.23]], "Zn": [[9.927, 0.382, 1.875], [1.791, 10.197, 3.996], [10.206, 2.996, 3.373], [4.741, 8.149, 8.294], [10.303, 3.073, 0.609], [8.608, 3.484, 6.327], [7.741, 8.694, 2.052], [3.684, 0.45, 8.667], [6.781, 5.82, 7.163], [3.926, 1.169, 5.623], [0.949, 4.669, 5.325], [1.453, 5.171, 1.864], [4.481, 5.476, 5.094], [1.857, 0.839, 1.381], [0.752, 4.468, 9.257], [7.697, 0.334, 4.173], [0.41, 7.322, 4.202], [7.402, 1.721, 1.514], [10.385, 9.759, 6.626], [3.678, 5.35, 0.28], [6.147, 10.262, 10.399], [5.627, 3.153, 7.973], [6.868, 3.992, 0.14], [3.654, 8.561, 0.138], [2.781, 3.098, 3.304]]}}, "run_times": ["r²SCAN response to a field in our DFT code, 4 runs (99 to 103 atoms): 27 to 32 s each on one H100."]}